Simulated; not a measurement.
{"formula": "FePd3", "space_group": "Pm-3m", "property": "electric field gradients and quadrupole couplings", "method": {"name": "r²SCAN", "program": "dft", "known_error": "In our tests on 74 crystals, none a known magnet or with a U, 83 quadrupole couplings lay typically 10% from the measured ones, but small ones can be far off, and in four salts with nearly degenerate d orbitals Fe's Mössbauer splittings were mostly 1.6 to 3 times too large."}, "notes": ["The gradients are for atoms at rest. Vzz is the tensor's principal value of largest size.", "The gradients are those of the magnetic state, whose order, uneven filling of the orbitals or slight distortion can give a site a gradient or an asymmetry that the structure's symmetry forbids. Where it makes a site's atoms differ, the largest is given.", "The remaining notes are on the crystal's structure and ground state.", "r²SCAN puts the magnetic metals Cr, Fe and Co too low in energy beside many of their compounds, so one that has been made can seem unstable, most of all where that element is among its competing phases.", "r²SCAN can give a metal moments that are too large, or that the real one lacks, and can choose the wrong order."], "structure": {"cell": {"a": 3.861}, "sites": [["Fe", "1a", 0, 0, 0], ["Pd", "3c", 0, 0.5, 0.5]], "relaxed_in": "r²SCAN", "starting_structure": "a calculated one from the Materials Project"}, "values": {"sites": {"Fe": {"Vzz_1e21_V_per_m2": 0.0}, "Pd": {"Vzz_1e21_V_per_m2": null}}}, "ground_state": {"method": "r²SCAN", "program": "dft", "energy_above_hull_meV_per_atom": 2, "magnetic_order": "ferromagnetic"}, "notes_on_the_results": {"notes": ["In 10²¹ V/m², Vzz comes out as −2.85 (asymmetry 0.00) at Pd. That isn't given as a value, since it's what is left of large parts that cancel, on which our codes have disagreed."]}, "run_times": {"this_property": ["r²SCAN single point with electric field gradients (4 atoms, 19,652 k-points, spin-polarised): 40 s on 16 vCPUs (Intel Xeon).", "r²SCAN single point with electric field gradients (4 atoms, 6,912 k-points, spin-polarised): 56 s on 4 vCPUs (Intel Xeon).", "Together these used 14 vCPU-minutes."]}}